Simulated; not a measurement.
{"formula": "FePd6Au", "space_group": "P4/mmm", "property": "optical response and colour of a metal", "method": {"name": "r²SCAN", "program": "dft", "known_error": "In our tests on 21 metals, its reflectance near 633 nm missed the measured one by 4 percentage points in the median, but by 19 to 28 in copper, TiN and AuAl₂, and in an earlier test by 38 in VN."}, "notes": ["The spectrum is that of independent particles, without local fields or spin–orbit coupling. The free electrons' damping isn't calculated, but taken as 0.1 eV. The transitions between bands are smeared by 0.1 eV, and their lifetimes, which would smooth peaks and dips, are left out.", "A reflectance is a flat surface's at normal incidence, and the colour is that of its mirror reflection in daylight. They and ε are means over polarisations. The film is free-standing and has that mean ε, and the sunlight is AM1.5G. The sphere is far smaller than the wavelength, and a value for a range is a mean over photon energy.", "These are the figures of the magnetic order that is given, and can change much with that order. The plasma energy and colour can be far off if the moments are false.", "The lowest plasmon is taken as the first energy at which ε₁ rises through zero with an ε₂ under 2, or under 5 if that zero is sharp.", "The remaining notes are on the crystal's structure and ground state.", "r²SCAN puts the magnetic metals Cr, Fe and Co too low in energy beside many of their compounds, so one that has been made can seem unstable, most of all where that element is among its competing phases.", "r²SCAN can give a metal moments that are too large, or that the real one lacks, and can choose the wrong order."], "values": {"unscreened_plasma_energy_of_free_electrons_eV": 5.53, "least_unscreened_plasma_energy_over_polarisations_eV": 5.34, "polarisation_of_plasmon_and_onset": "none, as they are those of the mean ε", "lowest_plasmon_eV": null, "interband_onset_eV": null, "reflectance_percent": {"450 nm": 64, "550 nm": 69, "633 nm": 70, "650 nm": 70}, "permittivity_at_633_nm": {"ε1": -15, "ε2": 24}, "interband_ε2": {"0.5 eV": 57, "0.75 eV": 44, "1 eV": 50, "1.25 eV": 46, "1.5 eV": 34, "2 eV": 23, "3 eV": 11, "5 eV": 5.0}, "plasmonic_quality_−ε1/ε2_at_633_nm": 0.6, "colour_CIELAB": {"L*": 86, "a*": 0, "b*": 3, "C*": 3}, "sunlight_absorbed_by_an_opaque_piece_percent": 29, "daylight_through_a_10_nm_film_percent": 20, "width_of_hyperbolic_range_eV": 0.0, "absorption_of_a_small_sphere_in_water_um2_per_um3": {"400 to 700 nm": 15, "700 to 1350 nm": 3.3}, "mean_interband_ε2_from_800_to_2500_nm": 45}, "structure": {"cell": {"a": 3.916, "c": 7.805}, "sites": [["Fe", "1a", 0, 0, 0], ["Pd", "1c", 0.5, 0.5, 0], ["Pd", "1d", 0.5, 0.5, 0.5], ["Pd", "4i", 0, 0.5, 0.2374], ["Au", "1b", 0, 0, 0.5]], "relaxed_in": "r²SCAN", "starting_structure": "a calculated one from the Alexandria database"}, "ground_state": {"method": "r²SCAN", "program": "dft", "energy_above_hull_meV_per_atom": 4, "magnetic_order": "ferromagnetic"}, "notes_on_the_results": {"notes": ["The free electrons' plasma energy is 5.53 eV (5.6 across c and 5.3 along c). The mean ε₁ first rises through zero at 7.68 eV, but with an ε₂ of 2.3 that is too damped to count as a plasmon. With such a loss a zero counts only if its width is under a fifth of its energy, and this one's width is more than that energy. The mean ε has no plasmon up to 24 eV.", "The mean ε₂ of the transitions between bands is already over 1 at 0.3 eV, the lowest energy that is looked at, so no onset is given.", "At 633 nm, depending on the polarisation, it reflects 69% across c and 71% along c, a contrast of 2 points.", "The absorption of a small sphere of it in water has no strong, clear peak between 0.5 and 5 eV, but rises to 104 μm² per μm³ by 5 eV. The sphere's plasmon needs ε₁ near −3.5 and a small ε₂.", "From 7.64 eV to 7.73 eV, ε₁ is negative for one polarisation and positive for another. But to count as hyperbolic it has to be larger in size than ε₂ in both, and no such range is 0.05 eV wide. Within that stretch it comes nearest at 7.66 eV, where ε is −0.03 + 2.4i across c and 0.03 + 2.2i along c."]}, "run_times": {"this_property": ["r²SCAN single point with independent-particle optics (8 atoms, 784 k-points, 72 empty bands, k·p interpolation between the k-points, spin-polarised): 40 min on 16 vCPUs (AMD EPYC)."]}}